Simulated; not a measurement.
{"formula": "Cs2TcI4Br2", "space_group": "C2/m", "property": "Bader charges", "method": {"name": "r²SCAN+rVV10, with Bader's analysis of the density", "program": "our DFT code", "known_error": "In our tests on over 100 crystals, our DFT code's and VASP's mean charges of an element differed by 0.01 e in the median, and by about 0.3 e at most, in perchlorates, where our DFT code's match a calculation with all the electrons."}, "notes": ["A Bader charge is not an oxidation state: in a salt it's usually smaller, and in an alloy it also counts how the atoms share the space.", "Our own script averages the atoms' charges, and gives any maximum of the density on a bond between two like atoms of a non-metal or metalloid to those atoms.", "The values leave out spin–orbit coupling.", "The remaining notes are on the crystal's structure and ground state.", "Without a U, the gap in r²SCAN+rVV10 of a compound with moments on an open d shell can be several times too narrow.", "r²SCAN+rVV10 can choose the wrong magnetic order, or give one to a crystal that really has none."], "values": {"mean_charges_e": {"Cs": 0.83, "Tc": 1.18, "I": -0.45, "Br": -0.52}, "mean_basin_volumes_Å3": {"Cs": 38.1, "Tc": 15.3, "I": 46.3, "Br": 36.7}}, "structure": {"cell": {"a": 13.645, "b": 7.841, "c": 6.792, "beta": 105.46}, "sites": [["Cs", "4i", 0.356, 0, 0.2193], ["Tc", "2a", 0, 0, 0], ["I", "8j", 0.111, 0.2457, 0.2531], ["Br", "4i", 0.1275, 0, 0.7926]], "relaxed_in": "r²SCAN+rVV10", "starting_structure": "a calculated one from the Alexandria database"}, "ground_state": {"method": "r²SCAN+rVV10", "program": "our DFT code", "energy_above_hull_meV_per_atom": 39, "magnetic_order": "antiferromagnetic"}, "run_times": {"this_property": ["Our DFT code, r²SCAN+rVV10 single point with Bader charges (18 atoms, 72 k-points, spin-polarised): 2.4 min on 16 vCPUs (Intel Xeon)."]}}